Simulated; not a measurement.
{"material": "amorphous Al₀.₈Ta₀.₂O₁.₇ on Ge", "family": "amorphous insulators on silicon, germanium and other cubic channels", "design": {"channel": "Ge", "host": "Al", "guest": "Ta", "share": 0.2, "nitrogen": 0}, "what": "one periodic stack of amorphous Al₀.₈Ta₀.₂O₁.₇ and Ge(001), with two interfaces", "formula": "Al40Ta10Ge88O101", "method": "A stack is periodic, with two abrupt interfaces on Ge(001), and has no native oxide, interlayer, hydrogen or fixed charge. The insulator has just enough extra anions to take the electrons of the faces' cut bonds. The insulator was melted and quenched between the faces by the learned potential PET-MAD, with every mass set to 25 u, under restraints that keep the channel whole, its back bonds free of anions, the anions apart and the film unpolarised. Then r²SCAN relaxed it for up to about eight steps at one k-point, with the channel's inner planes held, and lined up the two sides by the potentials at their atoms. The insulator's edges are medians over 6 cells of the glass alone, which PET-MAD quenched and r²SCAN relaxed. They are from PBE0 with 1/ε∞ of exact exchange, in one snapshot of PET-MAD's zero-point and 300 K vibrations. The channel's edges are HSE06's at r²SCAN's lattice, with the valence edge raised as spin–orbit coupling raises r²SCAN's. The code is our DFT code, but for the channel's lattice and spin–orbit shift and the glass's ε∞, which are VASP's.", "check_against_measurements": {"summary": "This method failed its check, against internal photoemission from one group on 12 channels and photoemission from seven groups on silicon. Between channels, a change in the insulator's conduction edge over the channel's valence edge was 0.68 eV off (root mean square), where 0.5 was allowed and predicting no change gives 0.70. A change of insulator was 0.69 eV off for electrons, against 0.64, and 0.87 for holes, against 0.92. Without silica, both were about twice as far off as predicting no change. Against internal photoemission, the conduction edges of insulators other than silica lay 0.5 eV too low on silicon, on average, and 0.5 eV too high on germanium. Barriers for holes were 0.7 eV too high on average, and Al₂O₃'s and HfO₂'s on silicon 0.9 to 2.3 eV too high. Nine of the alloy channels weren't compared, SiGe among them. The channel's gap, which the barrier for electrons subtracts, is unchecked, as are the density, the permittivity and the bonds.", "properties": {}}, "caveats": ["The potential feels no long-range field, and it sets where the ions near the interface end up, and so the interface's dipole. Melting eight pairs again in r²SCAN moved their mean barriers by up to 0.7 eV, and the standard errors leave that out.", "A stack has a gap if r²SCAN gives it over 0.3 eV at its one k-point. The others are averaged in, and the mean is unsound if they are the majority.", "By our own rule, a cell is partly crystallised if its cations' strongest Bragg peak is over half a perfect crystal's. Glassy ones have 0.15 to 0.4 of it, and some lie between.", "The hybrid's gaps of these glasses can miss those of real films by about 2 eV either way. Silica's is 9.9 eV against a measured 8.9 (Afanas'ev and Stesmans, 2000)."], "against_photoemission": "This very pair wasn't compared. In the check's Al₂O₃ on Ge, the insulator's conduction edge over the channel's valence edge is 0.58 eV above one group's measured value, and the barrier for holes is 0.48 eV above what follows from that group's gap of the insulator. This design may miss by another amount.", "this_stack": {"electron_barrier_ev": 2.937, "hole_barrier_ev": 3.543, "r2scan_gap_at_one_k_point_ev": 0.724}, "mean_of_all_stacks": {"electron_barrier_ev": 2.494, "hole_barrier_ev": 3.984, "percent_with_a_gap": 100.0}, "partly_crystallised": false, "strongest_bragg_peak_of_the_cations": 0.191, "mean_atom_of_the_channel_faces": {"bonds_to_insulator_anions": 2.062, "bonds_to_insulator_cations": 0.188, "bonds_along_the_face": 0.0, "share_with_under_four_bonds": 0.0}, "largest_force_left_ev_angstrom": 0.584, "quench_ps": 13.8, "structure_from_learned_potential": {"lattice_angstrom": [[11.361, 0.0, 0.0], [0.0, 11.361, 0.0], [0.0, 0.0, 31.194]], "sites_fractional": [["Ge", 0.0298, 0.0322, 0.4531], ["Ge", 0.2338, 0.2574, 0.444], ["Ge", 0.0063, 0.5037, 0.4523], ["Ge", 0.2709, 0.7542, 0.461], ["Ge", 0.5007, 0.0211, 0.4667], ["Ge", 0.7967, 0.2706, 0.4535], ["Ge", 0.5165, 0.5156, 0.4531], ["Ge", 0.7158, 0.7292, 0.4618], ["Ge", 0.1279, 0.3942, 0.3989], ["Ge", 0.3812, 0.1265, 0.4122], ["Ge", 0.1419, 0.8797, 0.4141], ["Ge", 0.3825, 0.6331, 0.4092], ["Ge", 0.6397, 0.3785, 0.4124], ["Ge", 0.8781, 0.1206, 0.4069], ["Ge", 0.6136, 0.8779, 0.4166], ["Ge", 0.8696, 0.6391, 0.4141], ["Ge", 0.0, 0.2513, 0.3619], ["Ge", 0.2551, 0.0029, 0.3652], ["Ge", 0.0054, 0.7576, 0.3682], ["Ge", 0.2629, 0.5135, 0.3613], ["Ge", 0.5077, 0.2538, 0.367], ["Ge", 0.7443, 0.9949, 0.3669], ["Ge", 0.5035, 0.7567, 0.3648], ["Ge", 0.7566, 0.5053, 0.3653], ["Ge", 0.125, 0.125, 0.3187], ["Ge", 0.375, 0.375, 0.3187], ["Ge", 0.125, 0.625, 0.3187], ["Ge", 0.375, 0.875, 0.3187], ["Ge", 0.625, 0.125, 0.3187], ["Ge", 0.875, 0.375, 0.3187], ["Ge", 0.625, 0.625, 0.3187], ["Ge", 0.875, 0.875, 0.3187], ["Ge", 0.0, 0.0, 0.2731], ["Ge", 0.25, 0.25, 0.2731], ["Ge", 0.0, 0.5, 0.2731], ["Ge", 0.25, 0.75, 0.2731], ["Ge", 0.5, 0.0, 0.2731], ["Ge", 0.75, 0.25, 0.2731], ["Ge", 0.5, 0.5, 0.2731], ["Ge", 0.75, 0.75, 0.2731], ["Ge", 0.125, 0.375, 0.2276], ["Ge", 0.375, 0.125, 0.2276], ["Ge", 0.125, 0.875, 0.2276], ["Ge", 0.375, 0.625, 0.2276], ["Ge", 0.625, 0.375, 0.2276], ["Ge", 0.875, 0.125, 0.2276], ["Ge", 0.625, 0.875, 0.2276], ["Ge", 0.875, 0.625, 0.2276], ["Ge", 0.0, 0.25, 0.1821], ["Ge", 0.25, 0.0, 0.1821], ["Ge", 0.0, 0.75, 0.1821], ["Ge", 0.25, 0.5, 0.1821], ["Ge", 0.5, 0.25, 0.1821], ["Ge", 0.75, 0.0, 0.1821], ["Ge", 0.5, 0.75, 0.1821], ["Ge", 0.75, 0.5, 0.1821], ["Ge", 0.125, 0.125, 0.1366], ["Ge", 0.375, 0.375, 0.1366], ["Ge", 0.125, 0.625, 0.1366], ["Ge", 0.375, 0.875, 0.1366], ["Ge", 0.625, 0.125, 0.1366], ["Ge", 0.875, 0.375, 0.1366], ["Ge", 0.625, 0.625, 0.1366], ["Ge", 0.875, 0.875, 0.1366], ["Ge", 0.003, 0.9984, 0.0906], ["Ge", 0.255, 0.2468, 0.0892], ["Ge", 0.9975, 0.5045, 0.0907], ["Ge", 0.249, 0.7511, 0.0888], ["Ge", 0.4906, 0.008, 0.0898], ["Ge", 0.7521, 0.2504, 0.0901], ["Ge", 0.5019, 0.4974, 0.088], ["Ge", 0.739, 0.7599, 0.0935], ["Ge", 0.1211, 0.3712, 0.0469], ["Ge", 0.4031, 0.1524, 0.039], ["Ge", 0.1416, 0.8943, 0.042], ["Ge", 0.371, 0.6213, 0.044], ["Ge", 0.6396, 0.3782, 0.0401], ["Ge", 0.8716, 0.1184, 0.0465], ["Ge", 0.6124, 0.8767, 0.0475], ["Ge", 0.87, 0.6472, 0.0505], ["Ge", 0.0234, 0.2169, 0.0034], ["Ge", 0.2591, 0.0343, 0.9938], ["Ge", 0.9909, 0.7788, 0.0029], ["Ge", 0.2541, 0.482, 0.0009], ["Ge", 0.5959, 0.2392, 0.9807], ["Ge", 0.7366, 0.9965, 0.0016], ["Ge", 0.5017, 0.7434, 0.0005], ["Ge", 0.7965, 0.4987, 0.0002], ["O", 0.6326, 0.0821, 0.9663], ["O", 0.889, 0.32, 0.8734], ["O", 0.6594, 0.5322, 0.6905], ["Al", 0.7036, 0.4402, 0.647], ["Al", 0.7822, 0.7872, 0.8362], ["O", 0.6196, 0.1182, 0.4751], ["Al", 0.3422, 0.4555, 0.808], ["Al", 0.85, 0.1739, 0.7758], ["O", 0.5902, 0.7694, 0.663], ["Al", 0.0552, 0.31, 0.5004], ["O", 0.0299, 0.388, 0.7088], ["Al", 0.7011, 0.1283, 0.5232], ["O", 0.2379, 0.4852, 0.7653], ["O", 0.2097, 0.1462, 0.619], ["Al", 0.9192, 0.7028, 0.7406], ["Ta", 0.9768, 0.4348, 0.6514], ["O", 0.1765, 0.6521, 0.4852], ["O", 0.0872, 0.099, 0.8759], ["Al", 0.5362, 0.6345, 0.6849], ["O", 0.4433, 0.4443, 0.4935], ["O", 0.3697, 0.265, 0.5513], ["O", 0.4045, 0.8285, 0.9681], ["O", 0.0217, 0.2062, 0.7753], ["Al", 0.5427, 0.0922, 0.9082], ["O", 0.243, 0.5387, 0.8412], ["Ta", 0.1073, 0.3488, 0.7588], ["O", 0.6187, 0.5593, 0.8868], ["O", 0.3775, 0.4885, 0.9039], ["Al", 0.3293, 0.0491, 0.6288], ["Al", 0.5493, 0.6408, 0.784], ["Ta", 0.5581, 0.2193, 0.8256], ["O", 0.9175, 0.8549, 0.8632], ["O", 0.7004, 0.1364, 0.6553], ["O", 0.045, 0.53, 0.893], ["Al", 0.2871, 0.9159, 0.8012], ["Al", 0.6926, 0.6496, 0.9243], ["O", 0.2531, 0.7136, 0.9089], ["O", 0.4464, 0.0238, 0.5226], ["Ta", 0.066, 0.2035, 0.6042], ["O", 0.462, 0.7426, 0.877], ["O", 0.8849, 0.5518, 0.7478], ["O", 0.8329, 0.9101, 0.971], ["Ta", 0.2464, 0.1128, 0.8808], ["O", 0.2453, 0.6966, 0.6286], ["Al", 0.0097, 0.8347, 0.8194], ["Al", 0.7181, 0.0172, 0.6944], ["O", 0.3149, 0.9271, 0.589], ["O", 0.2669, 0.2588, 0.9072], ["O", 0.4739, 0.5981, 0.6337], ["O", 0.3281, 0.0219, 0.7611], ["O", 0.768, 0.779, 0.5095], ["O", 0.6001, 0.348, 0.6287], ["O", 0.0886, 0.3746, 0.6134], ["Ta", 0.0043, 0.5745, 0.9507], ["O", 0.9798, 0.0495, 0.5986], ["O", 0.7699, 0.0022, 0.5414], ["O", 0.1773, 0.5048, 0.95], ["O", 0.8823, 0.784, 0.7882], ["Al", 0.9543, 0.4566, 0.8521], ["Al", 0.4874, 0.9975, 0.7587], ["O", 0.0452, 0.4282, 0.8081], ["Al", 0.9212, 0.9829, 0.549], ["Al", 0.2385, 0.8528, 0.6341], ["Al", 0.7461, 0.7736, 0.6564], ["O", 0.081, 0.7023, 0.8318], ["O", 0.6985, 0.9234, 0.8382], ["O", 0.5763, 0.8697, 0.5696], ["Al", 0.3324, 0.1794, 0.7774], ["O", 0.8435, 0.726, 0.694], ["Al", 0.0638, 0.0917, 0.8164], ["O", 0.0339, 0.5838, 0.6574], ["O", 0.2778, 0.5175, 0.5588], ["O", 0.4004, 0.314, 0.8086], ["O", 0.0469, 0.4736, 0.5085], ["O", 0.0409, 0.2308, 0.547], ["Al", 0.42, 0.8705, 0.5486], ["Al", 0.143, 0.5802, 0.5335], ["O", 0.4584, 0.5573, 0.8193], ["O", 0.0737, 0.6898, 0.7448], ["O", 0.9478, 0.2351, 0.6484], ["O", 0.0665, 0.6568, 0.57], ["O", 0.7459, 0.7723, 0.8979], ["O", 0.8248, 0.114, 0.7222], ["Al", 0.5961, 0.2005, 0.6203], ["O", 0.6113, 0.1804, 0.5637], ["Al", 0.2221, 0.5594, 0.8965], ["Al", 0.4592, 0.1496, 0.5573], ["O", 0.2885, 0.9385, 0.861], ["O", 0.2172, 0.3413, 0.4931], ["Al", 0.47, 0.5861, 0.875], ["O", 0.7221, 0.2949, 0.9493], ["Al", 0.7348, 0.8414, 0.5595], ["O", 0.2822, 0.7634, 0.7876], ["O", 0.2941, 0.9533, 0.6694], ["O", 0.4938, 0.1539, 0.772], ["Al", 0.6904, 0.4985, 0.8405], ["Al", 0.3767, 0.3456, 0.9304], ["Al", 0.5574, 0.8566, 0.8471], ["O", 0.4593, 0.1212, 0.6155], ["O", 0.4675, 0.9054, 0.8045], ["O", 0.8428, 0.0479, 0.9008], ["O", 0.6655, 0.1512, 0.879], ["O", 0.3625, 0.3802, 0.9844], ["O", 0.9373, 0.3535, 0.4598], ["O", 0.4853, 0.6529, 0.7354], ["O", 0.4927, 0.2344, 0.9368], ["O", 0.8051, 0.2308, 0.5073], ["O", 0.8129, 0.5714, 0.9474], ["Al", 0.3358, 0.3937, 0.5276], ["Al", 0.3503, 0.6142, 0.5985], ["O", 0.9532, 0.2265, 0.9528], ["O", 0.596, 0.6631, 0.9674], ["Ta", 0.3542, 0.8446, 0.9096], ["O", 0.0753, 0.8404, 0.6374], ["O", 0.7169, 0.7251, 0.6018], ["O", 0.2886, 0.0071, 0.936], ["O", 0.8113, 0.3272, 0.7705], ["O", 0.4278, 0.721, 0.5705], ["O", 0.9466, 0.448, 0.9854], ["Al", 0.8221, 0.2111, 0.6783], ["O", 0.007, 0.9843, 0.5047], ["O", 0.6185, 0.6137, 0.4776], ["O", 0.5128, 0.9406, 0.8979], ["O", 0.9652, 0.7515, 0.9445], ["O", 0.8891, 0.8556, 0.5797], ["Al", 0.5572, 0.7389, 0.6052], ["O", 0.8064, 0.9255, 0.6586], ["O", 0.6363, 0.7268, 0.8192], ["O", 0.1322, 0.1201, 0.9839], ["O", 0.2272, 0.1497, 0.8202], ["O", 0.4462, 0.1411, 0.864], ["O", 0.838, 0.4708, 0.6214], ["O", 0.7039, 0.1477, 0.8027], ["O", 0.1129, 0.9435, 0.803], ["O", 0.6213, 0.3614, 0.8414], ["O", 0.5988, 0.9737, 0.7223], ["Al", 0.9414, 0.9163, 0.6277], ["Al", 0.0874, 0.6871, 0.622], ["Ta", 0.1756, 0.6433, 0.7888], ["O", 0.1043, 0.175, 0.4644], ["Ta", 0.7616, 0.4578, 0.7412], ["O", 0.6575, 0.5229, 0.7826], ["O", 0.2396, 0.2619, 0.7441], ["O", 0.8325, 0.5458, 0.8454], ["O", 0.363, 0.8323, 0.4954], ["Al", 0.7704, 0.0542, 0.8458], ["O", 0.9035, 0.0711, 0.8157], ["Al", 0.8629, 0.8719, 0.9159], ["O", 0.7907, 0.3591, 0.6881], ["O", 0.0855, 0.6453, 0.998], ["Ta", 0.8326, 0.2159, 0.9139]]}, "structure_after_r2scan": {"lattice_angstrom": [[11.361, 0.0, 0.0], [0.0, 11.361, 0.0], [0.0, 0.0, 31.194]], "sites_fractional": [["Ge", 0.025, 0.0236, 0.4527], ["Ge", 0.2281, 0.2483, 0.4433], ["Ge", 0.9997, 0.4914, 0.4512], ["Ge", 0.2651, 0.7439, 0.4599], ["Ge", 0.4963, 0.0119, 0.4657], ["Ge", 0.7901, 0.2627, 0.4534], ["Ge", 0.5133, 0.5091, 0.4523], ["Ge", 0.7122, 0.7215, 0.4607], ["Ge", 0.1258, 0.388, 0.3992], ["Ge", 0.3789, 0.1216, 0.4125], ["Ge", 0.1399, 0.8752, 0.4141], ["Ge", 0.379, 0.6261, 0.4089], ["Ge", 0.6374, 0.3738, 0.4125], ["Ge", 0.874, 0.1146, 0.4072], ["Ge", 0.6105, 0.8707, 0.4165], ["Ge", 0.8681, 0.6335, 0.4145], ["Ge", 0.9965, 0.2473, 0.3621], ["Ge", 0.2525, 0.0, 0.3647], ["Ge", 0.0033, 0.7539, 0.3677], ["Ge", 0.2589, 0.5091, 0.3608], ["Ge", 0.5053, 0.2511, 0.3665], ["Ge", 0.7406, 0.9912, 0.366], ["Ge", 0.4994, 0.7522, 0.3642], ["Ge", 0.7543, 0.5019, 0.3651], ["Ge", 0.125, 0.125, 0.3187], ["Ge", 0.375, 0.375, 0.3187], ["Ge", 0.125, 0.625, 0.3187], ["Ge", 0.375, 0.875, 0.3187], ["Ge", 0.625, 0.125, 0.3187], ["Ge", 0.875, 0.375, 0.3187], ["Ge", 0.625, 0.625, 0.3187], ["Ge", 0.875, 0.875, 0.3187], ["Ge", 0.0, 0.0, 0.2731], ["Ge", 0.25, 0.25, 0.2731], ["Ge", 0.0, 0.5, 0.2731], ["Ge", 0.25, 0.75, 0.2731], ["Ge", 0.5, 0.0, 0.2731], ["Ge", 0.75, 0.25, 0.2731], ["Ge", 0.5, 0.5, 0.2731], ["Ge", 0.75, 0.75, 0.2731], ["Ge", 0.125, 0.375, 0.2276], ["Ge", 0.375, 0.125, 0.2276], ["Ge", 0.125, 0.875, 0.2276], ["Ge", 0.375, 0.625, 0.2276], ["Ge", 0.625, 0.375, 0.2276], ["Ge", 0.875, 0.125, 0.2276], ["Ge", 0.625, 0.875, 0.2276], ["Ge", 0.875, 0.625, 0.2276], ["Ge", 0.0, 0.25, 0.1821], ["Ge", 0.25, 0.0, 0.1821], ["Ge", 0.0, 0.75, 0.1821], ["Ge", 0.25, 0.5, 0.1821], ["Ge", 0.5, 0.25, 0.1821], ["Ge", 0.75, 0.0, 0.1821], ["Ge", 0.5, 0.75, 0.1821], ["Ge", 0.75, 0.5, 0.1821], ["Ge", 0.125, 0.125, 0.1366], ["Ge", 0.375, 0.375, 0.1366], ["Ge", 0.125, 0.625, 0.1366], ["Ge", 0.375, 0.875, 0.1366], ["Ge", 0.625, 0.125, 0.1366], ["Ge", 0.875, 0.375, 0.1366], ["Ge", 0.625, 0.625, 0.1366], ["Ge", 0.875, 0.875, 0.1366], ["Ge", 0.9992, 0.0011, 0.0891], ["Ge", 0.2572, 0.2432, 0.0901], ["Ge", 0.9991, 0.501, 0.0924], ["Ge", 0.2488, 0.7494, 0.0899], ["Ge", 0.4931, 0.0039, 0.0891], ["Ge", 0.7529, 0.2465, 0.0895], ["Ge", 0.4998, 0.495, 0.0889], ["Ge", 0.7377, 0.7605, 0.094], ["Ge", 0.1189, 0.3638, 0.0492], ["Ge", 0.4005, 0.1461, 0.0388], ["Ge", 0.1413, 0.892, 0.043], ["Ge", 0.365, 0.6137, 0.0455], ["Ge", 0.6312, 0.3686, 0.0404], ["Ge", 0.8672, 0.1181, 0.0409], ["Ge", 0.6125, 0.8704, 0.0448], ["Ge", 0.867, 0.6405, 0.0541], ["Ge", 0.0222, 0.2224, 0.0003], ["Ge", 0.2523, 0.0318, 0.9957], ["Ge", 0.0004, 0.7573, 0.0099], ["Ge", 0.2505, 0.4703, 0.0036], ["Ge", 0.5859, 0.2288, 0.9793], ["Ge", 0.731, 0.9908, 0.9961], ["Ge", 0.4946, 0.7304, 0.0024], ["Ge", 0.7865, 0.4949, 0.0057], ["O", 0.612, 0.071, 0.9665], ["O", 0.8538, 0.3741, 0.8676], ["O", 0.6451, 0.5139, 0.691], ["Al", 0.6896, 0.4235, 0.6468], ["Al", 0.768, 0.7463, 0.8384], ["O", 0.6128, 0.1104, 0.4754], ["Al", 0.3276, 0.4321, 0.811], ["Al", 0.8362, 0.1535, 0.7765], ["O", 0.5789, 0.7548, 0.6638], ["Al", 0.0503, 0.3003, 0.4998], ["O", 0.0193, 0.3635, 0.7089], ["Al", 0.6941, 0.1205, 0.5234], ["O", 0.2285, 0.4608, 0.7664], ["O", 0.197, 0.1348, 0.6178], ["Al", 0.9034, 0.6872, 0.7405], ["Ta", 0.9585, 0.4167, 0.6518], ["O", 0.169, 0.6443, 0.4849], ["O", 0.0715, 0.0786, 0.8777], ["Al", 0.5243, 0.6199, 0.6858], ["O", 0.4364, 0.4421, 0.493], ["O", 0.3692, 0.2571, 0.5493], ["O", 0.3902, 0.8093, 0.971], ["O", 0.0044, 0.1949, 0.7821], ["Al", 0.5125, 0.07, 0.9103], ["O", 0.2226, 0.5093, 0.8438], ["Ta", 0.0911, 0.3295, 0.7602], ["O", 0.6114, 0.5262, 0.8886], ["O", 0.3661, 0.4703, 0.9053], ["Al", 0.3143, 0.035, 0.6271], ["Al", 0.5378, 0.6141, 0.7866], ["Ta", 0.5409, 0.1946, 0.8285], ["O", 0.908, 0.8251, 0.8679], ["O", 0.6823, 0.1196, 0.6576], ["O", 0.0323, 0.5263, 0.8973], ["Al", 0.2687, 0.8893, 0.8057], ["Al", 0.6772, 0.6168, 0.9276], ["O", 0.2398, 0.693, 0.9104], ["O", 0.438, 0.0121, 0.5213], ["Ta", 0.0524, 0.1897, 0.6029], ["O", 0.4533, 0.7175, 0.8816], ["O", 0.8647, 0.5364, 0.747], ["O", 0.8198, 0.9226, 0.9584], ["Ta", 0.2317, 0.0961, 0.884], ["O", 0.2328, 0.682, 0.6292], ["Al", 0.99, 0.8088, 0.8212], ["Al", 0.7034, 0.9997, 0.6962], ["O", 0.3004, 0.9133, 0.5876], ["O", 0.247, 0.2432, 0.9109], ["O", 0.4622, 0.5848, 0.6344], ["O", 0.3106, 0.9932, 0.7646], ["O", 0.7603, 0.7722, 0.5089], ["O", 0.5852, 0.3303, 0.6302], ["O", 0.0709, 0.3601, 0.6133], ["Ta", 0.0003, 0.5546, 0.9565], ["O", 0.9706, 0.0334, 0.5977], ["O", 0.7617, 0.9925, 0.5404], ["O", 0.1678, 0.4839, 0.9524], ["O", 0.8663, 0.7675, 0.7883], ["Al", 0.9514, 0.5086, 0.8468], ["Al", 0.4709, 0.9705, 0.7618], ["O", 0.0275, 0.4398, 0.8032], ["Al", 0.9119, 0.9679, 0.548], ["Al", 0.2243, 0.8385, 0.6331], ["Al", 0.7343, 0.7598, 0.656], ["O", 0.0391, 0.6574, 0.8314], ["O", 0.6951, 0.896, 0.8442], ["O", 0.5651, 0.858, 0.5695], ["Al", 0.314, 0.1528, 0.7806], ["O", 0.8319, 0.7111, 0.6932], ["Al", 0.0467, 0.0662, 0.8195], ["O", 0.019, 0.5647, 0.6579], ["O", 0.2691, 0.5063, 0.5586], ["O", 0.3834, 0.2902, 0.8113], ["O", 0.0405, 0.4641, 0.5074], ["O", 0.0296, 0.2186, 0.5457], ["Al", 0.4099, 0.8581, 0.5479], ["Al", 0.1351, 0.571, 0.5328], ["O", 0.4417, 0.5348, 0.8211], ["O", 0.0581, 0.6686, 0.7454], ["O", 0.9301, 0.2174, 0.6464], ["O", 0.0574, 0.6422, 0.5704], ["O", 0.7299, 0.7388, 0.9022], ["O", 0.8134, 0.0967, 0.7223], ["Al", 0.5816, 0.1834, 0.6211], ["O", 0.6032, 0.1646, 0.5649], ["Al", 0.2115, 0.5408, 0.8987], ["Al", 0.4511, 0.1368, 0.5562], ["O", 0.2707, 0.9166, 0.8651], ["O", 0.2122, 0.3316, 0.4927], ["Al", 0.464, 0.5621, 0.8761], ["O", 0.7157, 0.2826, 0.9491], ["Al", 0.7228, 0.8301, 0.5592], ["O", 0.2544, 0.734, 0.7955], ["O", 0.2801, 0.9401, 0.668], ["O", 0.4754, 0.1259, 0.7759], ["Al", 0.6993, 0.4657, 0.8445], ["Al", 0.3607, 0.329, 0.9318], ["Al", 0.5485, 0.835, 0.8498], ["O", 0.4448, 0.1064, 0.6142], ["O", 0.4523, 0.8809, 0.8082], ["O", 0.8335, 0.1119, 0.8901], ["O", 0.6224, 0.1058, 0.8742], ["O", 0.356, 0.3682, 0.9858], ["O", 0.9323, 0.3422, 0.4593], ["O", 0.478, 0.6327, 0.7374], ["O", 0.4809, 0.2243, 0.9362], ["O", 0.7925, 0.2287, 0.5078], ["O", 0.8022, 0.5437, 0.95], ["Al", 0.3308, 0.3859, 0.5266], ["Al", 0.3391, 0.6012, 0.5991], ["O", 0.9746, 0.2592, 0.9466], ["O", 0.5847, 0.6379, 0.9712], ["Ta", 0.3433, 0.8234, 0.9117], ["O", 0.0616, 0.8238, 0.6373], ["O", 0.704, 0.7132, 0.6016], ["O", 0.2841, 0.9948, 0.9391], ["O", 0.7985, 0.3081, 0.7689], ["O", 0.4157, 0.7097, 0.5715], ["O", 0.9379, 0.4399, 0.995], ["Al", 0.808, 0.1935, 0.6784], ["O", 0.9999, 0.9727, 0.504], ["O", 0.6124, 0.6095, 0.4765], ["O", 0.4955, 0.9164, 0.9001], ["O", 0.9525, 0.7282, 0.9525], ["O", 0.8763, 0.8427, 0.5795], ["Al", 0.5449, 0.727, 0.6056], ["O", 0.7934, 0.9117, 0.6587], ["O", 0.6162, 0.7072, 0.8211], ["O", 0.1261, 0.1164, 0.9838], ["O", 0.2077, 0.1248, 0.8223], ["O", 0.4112, 0.1215, 0.8674], ["O", 0.8224, 0.4557, 0.6206], ["O", 0.6921, 0.1321, 0.8031], ["O", 0.0971, 0.9152, 0.8073], ["O", 0.6119, 0.3351, 0.8433], ["O", 0.5856, 0.955, 0.7254], ["Al", 0.929, 0.9024, 0.6275], ["Al", 0.0746, 0.669, 0.6229], ["Ta", 0.1526, 0.6098, 0.7893], ["O", 0.0999, 0.1657, 0.4641], ["Ta", 0.7435, 0.4393, 0.7413], ["O", 0.648, 0.4969, 0.787], ["O", 0.2206, 0.2367, 0.747], ["O", 0.8115, 0.5799, 0.843], ["O", 0.3591, 0.8187, 0.4946], ["Al", 0.7538, 0.039, 0.846], ["O", 0.8882, 0.0393, 0.813], ["Al", 0.8532, 0.8179, 0.9196], ["O", 0.7813, 0.3437, 0.6871], ["O", 0.0943, 0.6309, 0.0001], ["Ta", 0.843, 0.2581, 0.9114]]}, "definitions": "The barrier for holes is the channel's valence edge less the insulator's, and that for electrons is the insulator's conduction edge less the channel's. By our own rule, the glass's valence edge passes over one filled level for every 20 anions, which in oxides usually puts it 0.2 to 0.7 eV under the highest, and with nitrogen can put it further. Its conduction edge passes over up to as many empty levels that are spread over fewer than ten atoms.", "run_times": ["r²SCAN and HSE06 on the channel's crystal in our DFT code (8 atoms): 44 s on 16 vCPUs (Intel Xeon).", "melt, quench and vibrations of the glass with PET-MAD, 6 runs (119 atoms): 1,177 to 2,408 s each on 4 vCPUs (AMD EPYC, Intel Xeon).", "r²SCAN relaxation of the glass in our DFT code, 6 runs (119 atoms): 113 to 443 s each on 16 vCPUs (AMD EPYC, Intel Xeon).", "levels of the glass in our DFT code, once with HSE06 and twice with dielectric-dependent PBE0, 6 runs (119 atoms): 193 to 352 s each on 16 vCPUs (AMD EPYC, Intel Xeon).", "melt and quench of the insulator on the channel with PET-MAD, 10 runs (239 atoms): 634 to 2,091 s each on 16 vCPUs (AMD EPYC, Intel Xeon).", "r²SCAN relaxation of the stack in our DFT code, 10 runs (239 atoms): 152 to 1,148 s each on 16 vCPUs (AMD EPYC, Intel Xeon)."]}